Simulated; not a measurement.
{"formula": "Y4CoRh3", "space_group": "P4/mmm", "property": "Bader charges", "method": {"name": "r²SCAN, with Bader's analysis of the density", "program": "our DFT code", "known_error": "In our tests on over 100 crystals, our DFT code's and VASP's mean charges of an element differed by 0.01 e in the median, and by about 0.3 e at most, in perchlorates, where our DFT code's match a calculation with all the electrons."}, "notes": ["Sites are numbered by element in the order of the structure's list, and are given only where an element's atoms differ by 0.05 e or more.", "A Bader charge is not an oxidation state: in a salt it's usually smaller, and in an alloy it also counts how the atoms share the space.", "Our own script averages the atoms' charges, and gives any maximum of the density on a bond between two like atoms of a non-metal or metalloid to those atoms.", "Electrons between the atoms, as in an electride, count as an atom's unless the density has a maximum there.", "The remaining notes are on the crystal's structure and ground state.", "r²SCAN puts the magnetic metals Cr, Fe and Co too low in energy beside many of their compounds, so one that has been made can seem unstable, most of all where that element is among its competing phases.", "r²SCAN can give a metal moments that are too large, or that the real one lacks, and can choose the wrong order."], "values": {"mean_charges_e": {"Y": 1.57, "Co": -1.36, "Rh": -1.64}, "charges_of_unlike_sites_e": {"Y1": 1.53, "Y2": 1.61}, "mean_basin_volumes_Å3": {"Y": 14.8, "Co": 22.8, "Rh": 25.6}}, "structure": {"cell": {"a": 3.409, "c": 13.671}, "sites": [["Y", "2g", 0, 0, 0.1236], ["Y", "2g", 0, 0, 0.3742], ["Co", "1c", 0.5, 0.5, 0], ["Rh", "1d", 0.5, 0.5, 0.5], ["Rh", "2h", 0.5, 0.5, 0.25]], "relaxed_in": "r²SCAN", "starting_structure": "a calculated one from the Alexandria database"}, "ground_state": {"method": "r²SCAN", "program": "our DFT code", "energy_above_hull_meV_per_atom": 22, "magnetic_order": "ferromagnetic"}, "run_times": {"this_property": ["Our DFT code, r²SCAN single point with Bader charges (8 atoms, 800 k-points, spin-polarised): 35 s on 16 vCPUs (AMD EPYC)."]}}